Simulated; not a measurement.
{"formula": "Y2MgRh4Ga3", "space_group": "P-4m2", "property": "electric field gradients and quadrupole couplings", "method": {"name": "r²SCAN", "program": "dft", "known_error": "In our tests on 74 crystals, 83 quadrupole couplings of various elements lay typically 10% from the measured ones, and within 25% four times in five, though small ones can be far off."}, "notes": ["The gradients are for atoms at rest. Vzz is the tensor's principal value of largest size. A coupling is the size of eQVzz/h, for the isotope's tabulated quadrupole moment Q (Stone, IAEA, INDC(NDS)-0833, 2021). A site's number counts its element's sites in the structure's order."], "caution": "Some of these results are doubtful; see the notes after them.", "values": {"sites": {"Y": {"Vzz_1e21_V_per_m2": 1.39, "asymmetry": 0.24}, "Mg": {"Vzz_1e21_V_per_m2": 0.2, "asymmetry": 0.0, "isotope": "25Mg", "quadrupole_coupling_size_MHz": 0.963, "highest_NQR_line_MHz": 0.289}, "Rh1": {"Vzz_1e21_V_per_m2": 9.03, "asymmetry": 0.0}, "Rh2": {"Vzz_1e21_V_per_m2": 9.06, "asymmetry": 0.0}, "Rh3": {"Vzz_1e21_V_per_m2": 3.97, "asymmetry": 0.76}, "Ga1": {"Vzz_1e21_V_per_m2": 0.06, "asymmetry": 0.0, "Vzz_axis": "along c", "isotope": "69Ga", "quadrupole_coupling_size_MHz": 0.229, "highest_NQR_line_MHz": 0.115}, "Ga2": {"Vzz_1e21_V_per_m2": -2.87, "asymmetry": 0.06, "Vzz_axis": "along c (towards a neighbouring Rh)", "isotope": "69Ga", "quadrupole_coupling_size_MHz": 11.9, "highest_NQR_line_MHz": 5.94}}}, "structure": {"cell": {"a": 4.185, "c": 10.285}, "sites": [["Y", "2g", 0, 0.5, 0.2669], ["Mg", "1a", 0, 0, 0], ["Rh", "1c", 0.5, 0.5, 0.5], ["Rh", "1d", 0, 0, 0.5], ["Rh", "2g", 0, 0.5, 0.8598], ["Ga", "1b", 0.5, 0.5, 0], ["Ga", "2g", 0, 0.5, 0.624]], "relaxed_in": "r²SCAN", "starting_structure": "a calculated one from the Alexandria database"}, "ground_state": {"method": "r²SCAN", "program": "dft", "energy_above_hull_meV_per_atom": 48, "magnetic_order": "none"}, "notes_on_the_results": {"notes": ["At Ga1, a coarser mesh of k-points changes the gradient by 16%.", "By Löwdin's projections, Ga1's p orbital along the axis of Vzz holds 0.82 electrons, and the two across it 0.85 each on average; Ga2's p orbital along the axis of Vzz holds 0.83 electrons, and the two across it 0.79 each on average. These counts move charge from anions to cations, so they compare only between sites with like neighbours, and to about 0.03 electron. In our tests an imbalance of under 0.2 electron followed the gradient poorly.", "At Y, Mg, Rh1, Rh2 and Rh3, a coarser mesh of k-points may change the gradient by up to a quarter, or by 0.04 × 10²¹ V/m² where it is small."]}, "run_times": {"this_property": ["r²SCAN single point with electric field gradients (10 atoms, 2,250 k-points): 23 s on 16 vCPUs (AMD EPYC).", "r²SCAN single point with electric field gradients (10 atoms, 1,024 k-points): 65 s on 4 vCPUs (Intel Xeon).", "r²SCAN single point (10 atoms, 486 k-points): 43 s on 4 vCPUs (AMD EPYC).", "Together these used 13 vCPU-minutes."]}}